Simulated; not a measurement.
{"material": "amorphous B₀.₉Ti₀.₁O₁.₅₅ on GaN", "family": "amorphous insulators on GaN and silicon carbide", "design": {"channel": "GaN", "host": "B", "guest": "Ti", "share": 0.1, "nitrogen": 0}, "what": "one periodic stack of amorphous B₀.₉Ti₀.₁O₁.₅₅ and GaN(0001), with two interfaces", "formula": "Ga120Ti5B46H18N120O88", "method": "Quenched from the melt with the learned potential PET-MAD, and partly relaxed in r²SCAN with the channel's inner planes held. The barriers use this stack's line-up, HSE06 edges for the channel, and dielectric-dependent PBE0 edges for the vibrating glass. The channel is two mirrored halves, whose backs are capped with hydrogen and face each other across a gap.", "check_against_measurements": {"summary": "Barriers for holes were compared with 18 photoemission values from three groups, mostly of simple oxides on GaN. A change of insulator within one group's values was 0.63 eV off, against 1.03 eV for predicting no change, but among the metal oxides alone it was hardly better than predicting no change. Barriers for electrons failed the same check (1.6 eV off, no better than no change), and oxynitrides, the interface's own dipole and the other properties are unchecked.", "properties": {"barrier for holes": {"bar": "missed, with an error in a change of 0.63 eV, where 0.5 was allowed and predicting no change gives 1.03", "least_change_taken_as_resolved": "0.65 eV"}}, "failed": {"barrier for electrons": "an error in a change of 1.63 eV, against a bar of 0.50 and 1.60 for predicting no change"}}, "caveats": ["The hybrid's gaps of these glasses can miss those of real films by about 2 eV either way. Silica's is 9.9 eV against a measured 8.9 (Afanas'ev and Stesmans, 2000), and MgO's barriers on GaN are 2.3 eV for holes and 0.1 for electrons, against a measured 1.2 and 2.8 (Supardan and colleagues, 2019)."], "caution": "Some of these results are doubtful; see the notes after them.", "quench_ps": 13.8, "barriers_ev": {"electrons": 2.531, "holes": 2.986}, "r2scan_gap_at_one_k_point_ev": 2.424, "largest_force_left_ev_angstrom": 0.158, "structure_from_learned_potential": {"lattice_angstrom": [[9.567, 5.524, 0.0], [-9.567, 5.524, 0.0], [0.0, 0.0, 48.06]], "sites_fractional": [["Ga", 0.0013, 0.5047, 0.5865], ["Ga", 0.1594, 0.8253, 0.5852], ["Ga", 0.9952, 0.9953, 0.5799], ["Ga", 0.1605, 0.33, 0.5807], ["Ga", 0.3347, 0.6611, 0.5826], ["Ga", 0.3266, 0.1636, 0.5837], ["Ga", 0.4909, 0.4903, 0.5833], ["Ga", 0.6583, 0.8271, 0.5845], ["Ga", 0.4946, 0.9931, 0.5832], ["Ga", 0.6611, 0.3306, 0.5842], ["Ga", 0.8331, 0.6627, 0.587], ["Ga", 0.8324, 0.1636, 0.5818], ["N", 0.1704, 0.6651, 0.5708], ["N", 0.3305, 0.9989, 0.5706], ["N", 0.1617, 0.1634, 0.5692], ["N", 0.3287, 0.4932, 0.5688], ["N", 0.4965, 0.8287, 0.5692], ["N", 0.4935, 0.3275, 0.5703], ["N", 0.6596, 0.6599, 0.5718], ["N", 0.8262, 0.9941, 0.5703], ["N", 0.6649, 0.1642, 0.5715], ["N", 0.8301, 0.496, 0.5716], ["N", 0.9954, 0.8287, 0.5703], ["N", 0.9942, 0.329, 0.5692], ["Ga", 0.1672, 0.6664, 0.5303], ["Ga", 0.3328, 0.9997, 0.5302], ["Ga", 0.167, 0.1667, 0.5289], ["Ga", 0.3334, 0.4999, 0.5289], ["Ga", 0.4996, 0.8326, 0.5294], ["Ga", 0.4991, 0.3327, 0.5298], ["Ga", 0.6662, 0.6658, 0.5308], ["Ga", 0.8316, 0.9989, 0.5293], ["Ga", 0.6661, 0.1666, 0.5301], ["Ga", 0.8336, 0.5, 0.5309], ["Ga", 0.9994, 0.8313, 0.5299], ["Ga", 0.9992, 0.3335, 0.5293], ["N", 0.0, 0.5, 0.5164], ["N", 0.1667, 0.8333, 0.5164], ["N", 0.0, 0.0, 0.5164], ["N", 0.1667, 0.3333, 0.5164], ["N", 0.3333, 0.6667, 0.5164], ["N", 0.3333, 0.1667, 0.5164], ["N", 0.5, 0.5, 0.5164], ["N", 0.6667, 0.8333, 0.5164], ["N", 0.5, 0.0, 0.5164], ["N", 0.6667, 0.3333, 0.5164], ["N", 0.8333, 0.6667, 0.5164], ["N", 0.8333, 0.1667, 0.5164], ["Ga", 0.0, 0.5, 0.4757], ["Ga", 0.1667, 0.8333, 0.4757], ["Ga", 0.0, 0.0, 0.4757], ["Ga", 0.1667, 0.3333, 0.4757], ["Ga", 0.3333, 0.6667, 0.4757], ["Ga", 0.3333, 0.1667, 0.4757], ["Ga", 0.5, 0.5, 0.4757], ["Ga", 0.6667, 0.8333, 0.4757], ["Ga", 0.5, 0.0, 0.4757], ["Ga", 0.6667, 0.3333, 0.4757], ["Ga", 0.8333, 0.6667, 0.4757], ["Ga", 0.8333, 0.1667, 0.4757], ["N", 0.1667, 0.6667, 0.4624], ["N", 0.3333, 1.0, 0.4624], ["N", 0.1667, 0.1667, 0.4624], ["N", 0.3333, 0.5, 0.4624], ["N", 0.5, 0.8333, 0.4624], ["N", 0.5, 0.3333, 0.4624], ["N", 0.6667, 0.6667, 0.4624], ["N", 0.8333, 1.0, 0.4624], ["N", 0.6667, 0.1667, 0.4624], ["N", 0.8333, 0.5, 0.4624], ["N", 0.0, 0.8333, 0.4624], ["N", 1.0, 0.3333, 0.4624], ["Ga", 0.1667, 0.6667, 0.4217], ["Ga", 0.3333, 1.0, 0.4217], ["Ga", 0.1667, 0.1667, 0.4217], ["Ga", 0.3333, 0.5, 0.4217], ["Ga", 0.5, 0.8333, 0.4217], ["Ga", 0.5, 0.3333, 0.4217], ["Ga", 0.6667, 0.6667, 0.4217], ["Ga", 0.8333, 1.0, 0.4217], ["Ga", 0.6667, 0.1667, 0.4217], ["Ga", 0.8333, 0.5, 0.4217], ["Ga", 0.0, 0.8333, 0.4217], ["Ga", 1.0, 0.3333, 0.4217], ["N", 0.0, 0.5, 0.4084], ["N", 0.1667, 0.8333, 0.4084], ["N", 0.0, 0.0, 0.4084], ["N", 0.1667, 0.3333, 0.4084], ["N", 0.3333, 0.6667, 0.4084], ["N", 0.3333, 0.1667, 0.4084], ["N", 0.5, 0.5, 0.4084], ["N", 0.6667, 0.8333, 0.4084], ["N", 0.5, 0.0, 0.4084], ["N", 0.6667, 0.3333, 0.4084], ["N", 0.8333, 0.6667, 0.4084], ["N", 0.8333, 0.1667, 0.4084], ["Ga", 0.0, 0.5, 0.3676], ["Ga", 0.1667, 0.8333, 0.3676], ["Ga", 0.0, 0.0, 0.3676], ["Ga", 0.1667, 0.3333, 0.3676], ["Ga", 0.3333, 0.6667, 0.3676], ["Ga", 0.3333, 0.1667, 0.3676], ["Ga", 0.5, 0.5, 0.3676], ["Ga", 0.6667, 0.8333, 0.3676], ["Ga", 0.5, 0.0, 0.3676], ["Ga", 0.6667, 0.3333, 0.3676], ["Ga", 0.8333, 0.6667, 0.3676], ["Ga", 0.8333, 0.1667, 0.3676], ["N", 0.1667, 0.6667, 0.3543], ["N", 0.3333, 1.0, 0.3543], ["N", 0.1667, 0.1667, 0.3543], ["N", 0.3333, 0.5, 0.3543], ["N", 0.5, 0.8333, 0.3543], ["N", 0.5, 0.3333, 0.3543], ["N", 0.6667, 0.6667, 0.3543], ["N", 0.8333, 1.0, 0.3543], ["N", 0.6667, 0.1667, 0.3543], ["N", 0.8333, 0.5, 0.3543], ["N", 0.0, 0.8333, 0.3543], ["N", 1.0, 0.3333, 0.3543], ["H", 0.3333, 1.0, 0.3331], ["H", 0.1667, 0.1667, 0.3331], ["H", 0.3333, 0.5, 0.3331], ["H", 0.5, 0.8333, 0.3331], ["H", 0.6667, 0.6667, 0.3331], ["H", 0.6667, 0.1667, 0.3331], ["H", 0.8333, 0.5, 0.3331], ["H", 0.0, 0.8333, 0.3331], ["H", 1.0, 0.3333, 0.3331], ["Ga", 0.0053, 0.4987, 0.001], ["Ga", 0.1684, 0.8279, 0.0003], ["Ga", 0.9959, 0.9922, 0.999], ["Ga", 0.1705, 0.3348, 0.0039], ["Ga", 0.3314, 0.6676, 0.0015], ["Ga", 0.3377, 0.1648, 0.0011], ["Ga", 0.4934, 0.4984, 0.0], ["Ga", 0.6671, 0.8378, 0.0014], ["Ga", 0.5007, 0.9995, 0.9972], ["Ga", 0.6716, 0.3436, 0.9987], ["Ga", 0.8363, 0.6673, 0.0029], ["Ga", 0.8432, 0.1692, 0.9987], ["N", 0.1649, 0.6637, 0.0152], ["N", 0.3356, 0.9971, 0.0134], ["N", 0.1664, 0.1619, 0.0119], ["N", 0.334, 0.5035, 0.0154], ["N", 0.4994, 0.8368, 0.0138], ["N", 0.5024, 0.336, 0.0133], ["N", 0.6649, 0.6662, 0.0125], ["N", 0.837, 0.0022, 0.0138], ["N", 0.6704, 0.1703, 0.0096], ["N", 0.8391, 0.5018, 0.0139], ["N", 0.0043, 0.8325, 0.0141], ["N", 0.0026, 0.3326, 0.0157], ["Ga", 0.1661, 0.666, 0.0547], ["Ga", 0.334, 0.9988, 0.0537], ["Ga", 0.1661, 0.165, 0.0537], ["Ga", 0.3338, 0.5012, 0.055], ["Ga", 0.4995, 0.8345, 0.054], ["Ga", 0.5008, 0.334, 0.0538], ["Ga", 0.6657, 0.6666, 0.0538], ["Ga", 0.8345, 0.0012, 0.0539], ["Ga", 0.6672, 0.1668, 0.0524], ["Ga", 0.8345, 0.4997, 0.0543], ["Ga", 0.0016, 0.8338, 0.0543], ["Ga", 0.9997, 0.3333, 0.055], ["N", 0.0, 0.5, 0.0674], ["N", 0.1667, 0.8333, 0.0674], ["N", 0.0, 0.0, 0.0674], ["N", 0.1667, 0.3333, 0.0674], ["N", 0.3333, 0.6667, 0.0674], ["N", 0.3333, 0.1667, 0.0674], ["N", 0.5, 0.5, 0.0674], ["N", 0.6667, 0.8333, 0.0674], ["N", 0.5, 0.0, 0.0674], ["N", 0.6667, 0.3333, 0.0674], ["N", 0.8333, 0.6667, 0.0674], ["N", 0.8333, 0.1667, 0.0674], ["Ga", 0.0, 0.5, 0.1081], ["Ga", 0.1667, 0.8333, 0.1081], ["Ga", 0.0, 0.0, 0.1081], ["Ga", 0.1667, 0.3333, 0.1081], ["Ga", 0.3333, 0.6667, 0.1081], ["Ga", 0.3333, 0.1667, 0.1081], ["Ga", 0.5, 0.5, 0.1081], ["Ga", 0.6667, 0.8333, 0.1081], ["Ga", 0.5, 0.0, 0.1081], ["Ga", 0.6667, 0.3333, 0.1081], ["Ga", 0.8333, 0.6667, 0.1081], ["Ga", 0.8333, 0.1667, 0.1081], ["N", 0.1667, 0.6667, 0.1214], ["N", 0.3333, 1.0, 0.1214], ["N", 0.1667, 0.1667, 0.1214], ["N", 0.3333, 0.5, 0.1214], ["N", 0.5, 0.8333, 0.1214], ["N", 0.5, 0.3333, 0.1214], ["N", 0.6667, 0.6667, 0.1214], ["N", 0.8333, 1.0, 0.1214], ["N", 0.6667, 0.1667, 0.1214], ["N", 0.8333, 0.5, 0.1214], ["N", 0.0, 0.8333, 0.1214], ["N", 1.0, 0.3333, 0.1214], ["Ga", 0.1667, 0.6667, 0.1621], ["Ga", 0.3333, 1.0, 0.1621], ["Ga", 0.1667, 0.1667, 0.1621], ["Ga", 0.3333, 0.5, 0.1621], ["Ga", 0.5, 0.8333, 0.1621], ["Ga", 0.5, 0.3333, 0.1621], ["Ga", 0.6667, 0.6667, 0.1621], ["Ga", 0.8333, 1.0, 0.1621], ["Ga", 0.6667, 0.1667, 0.1621], ["Ga", 0.8333, 0.5, 0.1621], ["Ga", 0.0, 0.8333, 0.1621], ["Ga", 1.0, 0.3333, 0.1621], ["N", 0.0, 0.5, 0.1754], ["N", 0.1667, 0.8333, 0.1754], ["N", 0.0, 0.0, 0.1754], ["N", 0.1667, 0.3333, 0.1754], ["N", 0.3333, 0.6667, 0.1754], ["N", 0.3333, 0.1667, 0.1754], ["N", 0.5, 0.5, 0.1754], ["N", 0.6667, 0.8333, 0.1754], ["N", 0.5, 0.0, 0.1754], ["N", 0.6667, 0.3333, 0.1754], ["N", 0.8333, 0.6667, 0.1754], ["N", 0.8333, 0.1667, 0.1754], ["Ga", 0.0, 0.5, 0.2162], ["Ga", 0.1667, 0.8333, 0.2162], ["Ga", 0.0, 0.0, 0.2162], ["Ga", 0.1667, 0.3333, 0.2162], ["Ga", 0.3333, 0.6667, 0.2162], ["Ga", 0.3333, 0.1667, 0.2162], ["Ga", 0.5, 0.5, 0.2162], ["Ga", 0.6667, 0.8333, 0.2162], ["Ga", 0.5, 0.0, 0.2162], ["Ga", 0.6667, 0.3333, 0.2162], ["Ga", 0.8333, 0.6667, 0.2162], ["Ga", 0.8333, 0.1667, 0.2162], ["N", 0.1667, 0.6667, 0.2295], ["N", 0.3333, 1.0, 0.2295], ["N", 0.1667, 0.1667, 0.2295], ["N", 0.3333, 0.5, 0.2295], ["N", 0.5, 0.8333, 0.2295], ["N", 0.5, 0.3333, 0.2295], ["N", 0.6667, 0.6667, 0.2295], ["N", 0.8333, 1.0, 0.2295], ["N", 0.6667, 0.1667, 0.2295], ["N", 0.8333, 0.5, 0.2295], ["N", 0.0, 0.8333, 0.2295], ["N", 1.0, 0.3333, 0.2295], ["H", 0.3333, 1.0, 0.2507], ["H", 0.1667, 0.1667, 0.2507], ["H", 0.3333, 0.5, 0.2507], ["H", 0.5, 0.8333, 0.2507], ["H", 0.6667, 0.6667, 0.2507], ["H", 0.6667, 0.1667, 0.2507], ["H", 0.8333, 0.5, 0.2507], ["H", 0.0, 0.8333, 0.2507], ["H", 1.0, 0.3333, 0.2507], ["O", 0.373, 0.9719, 0.8378], ["B", 0.1333, 0.1863, 0.7187], ["O", 0.5436, 0.9023, 0.8338], ["B", 0.4406, 0.0098, 0.7379], ["O", 0.8829, 0.7812, 0.8333], ["B", 0.5793, 0.9607, 0.8075], ["O", 0.269, 0.2532, 0.7101], ["B", 0.2953, 0.3175, 0.6332], ["O", 0.4648, 0.2793, 0.7835], ["O", 0.6605, 0.8912, 0.9661], ["O", 0.5177, 0.1939, 0.8556], ["B", 0.5388, 0.8761, 0.7585], ["B", 0.6694, 0.8526, 0.94], ["O", 0.5034, 0.9768, 0.6206], ["B", 0.8282, 0.1968, 0.6464], ["B", 0.4073, 0.0906, 0.9489], ["B", 0.2593, 0.7506, 0.9517], ["O", 0.8004, 0.8135, 0.663], ["O", 0.3205, 0.6844, 0.9642], ["B", 0.5746, 0.393, 0.7714], ["O", 0.2616, 0.0567, 0.779], ["O", 0.7804, 0.6832, 0.6223], ["B", 0.5713, 0.9213, 0.6336], ["O", 0.6759, 0.5185, 0.7007], ["B", 0.1111, 0.5481, 0.6722], ["B", 0.0697, 0.6094, 0.7576], ["O", 0.1409, 0.5739, 0.6999], ["B", 0.021, 0.6827, 0.64], ["B", 0.0363, 0.5916, 0.808], ["O", 0.9034, 0.5671, 0.8077], ["O", 0.4344, 0.4837, 0.9639], ["O", 0.0405, 0.3672, 0.8103], ["B", 0.6445, 0.5296, 0.7277], ["O", 0.2475, 0.1939, 0.9116], ["O", 0.6181, 0.7782, 0.7065], ["Ti", 0.6257, 0.7887, 0.6693], ["O", 0.2954, 0.783, 0.9234], ["O", 0.354, 0.6343, 0.6201], ["O", 0.0812, 0.0064, 0.8261], ["O", 0.6976, 0.4153, 0.9629], ["B", 0.7838, 0.5334, 0.9495], ["O", 0.1022, 0.2839, 0.8965], ["B", 0.9735, 0.1746, 0.6809], ["O", 0.0674, 0.8816, 0.867], ["O", 0.0176, 0.4605, 0.9636], ["O", 0.5042, 0.8856, 0.7854], ["O", 0.0136, 0.6621, 0.6121], ["Ti", 0.8756, 0.4977, 0.8908], ["B", 0.9291, 0.3569, 0.76], ["B", 0.4176, 0.575, 0.6338], ["O", 0.7091, 0.3586, 0.88], ["O", 0.8704, 0.1291, 0.6261], ["B", 0.9573, 0.8919, 0.816], ["O", 0.8411, 0.5438, 0.9243], ["B", 0.1126, 0.412, 0.6333], ["O", 0.0465, 0.6097, 0.6591], ["Ti", 0.4626, 0.9239, 0.9155], ["O", 0.1799, 0.8005, 0.9631], ["B", 0.0785, 0.3775, 0.8818], ["O", 0.6854, 0.4873, 0.7871], ["O", 0.9944, 0.4258, 0.8911], ["O", 0.0951, 0.5758, 0.8322], ["B", 0.3853, 0.0898, 0.8499], ["O", 0.2756, 0.3071, 0.6621], ["O", 0.4769, 0.0988, 0.7601], ["O", 0.621, 0.8184, 0.7549], ["O", 0.0009, 0.0073, 0.6193], ["B", 0.0751, 0.3102, 0.7885], ["O", 0.4809, 0.3032, 0.8948], ["O", 0.1375, 0.4099, 0.8558], ["O", 0.799, 0.2513, 0.7673], ["O", 0.2227, 0.812, 0.6941], ["B", 0.1391, 0.9958, 0.8506], ["O", 0.3069, 0.4278, 0.922], ["O", 0.3717, 0.0306, 0.7164], ["O", 0.2891, 0.1916, 0.6221], ["B", 0.6859, 0.3208, 0.6422], ["O", 0.361, 0.1601, 0.9637], ["B", 0.6408, 0.7519, 0.7329], ["O", 0.9474, 0.9204, 0.9634], ["Ti", 0.1652, 0.0061, 0.6425], ["O", 0.7501, 0.7918, 0.9335], ["B", 0.2194, 0.3023, 0.9093], ["O", 0.7433, 0.237, 0.6358], ["B", 0.0949, 0.4521, 0.8332], ["B", 0.8515, 0.7583, 0.6445], ["B", 0.7745, 0.4589, 0.8012], ["B", 0.3138, 0.4359, 0.9503], ["O", 0.7377, 0.3245, 0.8088], ["B", 0.5694, 0.2872, 0.877], ["B", 0.1677, 0.6986, 0.711], ["O", 0.0303, 0.2038, 0.706], ["O", 0.9519, 0.484, 0.7509], ["B", 0.3705, 0.1971, 0.9082], ["O", 0.2164, 0.9218, 0.6203], ["O", 0.4831, 0.6188, 0.6584], ["O", 0.0928, 0.0991, 0.741], ["O", 0.9911, 0.7873, 0.6501], ["O", 0.5745, 0.4103, 0.7433], ["O", 0.3951, 0.0904, 0.9195], ["O", 0.5872, 0.9295, 0.6622], ["B", 0.6122, 0.4014, 0.6842], ["O", 0.247, 0.0187, 0.6757], ["O", 0.5948, 0.875, 0.9199], ["B", 0.3398, 0.2951, 0.6852], ["O", 0.4184, 0.4526, 0.6224], ["O", 0.0162, 0.4246, 0.6194], ["O", 0.4649, 0.9285, 0.8783], ["O", 0.8302, 0.6691, 0.9626], ["O", 0.2716, 0.0999, 0.8568], ["O", 0.0034, 0.0971, 0.662], ["O", 0.6374, 0.8529, 0.6219], ["B", 0.3991, 0.1455, 0.7735], ["B", 0.0311, 0.3464, 0.9613], ["O", 0.678, 0.6547, 0.7393], ["O", 0.8788, 0.2141, 0.6727], ["B", 0.849, 0.8025, 0.9521], ["O", 0.4723, 0.3182, 0.6835], ["O", 0.6885, 0.0937, 0.8052], ["O", 0.9376, 0.9066, 0.7889], ["O", 0.1467, 0.4578, 0.6601], ["O", 0.4766, 0.0202, 0.9571], ["Ti", 0.1039, 0.0672, 0.7775], ["O", 0.1165, 0.6387, 0.7845], ["O", 0.1429, 0.7102, 0.7384], ["O", 0.1357, 0.2321, 0.7921], ["O", 0.1681, 0.3302, 0.6214], ["B", 0.9473, 0.7666, 0.8568], ["B", 0.9544, 0.076, 0.6353], ["B", 0.7386, 0.2214, 0.7934], ["O", 0.9013, 0.6418, 0.8689], ["B", 0.4621, 0.9315, 0.85], ["O", 0.6959, 0.3691, 0.6687], ["O", 0.9307, 0.2112, 0.9638], ["O", 0.4846, 0.9142, 0.7366], ["B", 0.2825, 0.9532, 0.6959], ["O", 0.0405, 0.3341, 0.7624], ["O", 0.1776, 0.3689, 0.9641], ["O", 0.6315, 0.3548, 0.6208]]}, "structure_after_r2scan": {"lattice_angstrom": [[9.567, 5.524, 0.0], [-9.567, 5.524, 0.0], [0.0, 0.0, 48.06]], "sites_fractional": [["Ga", 0.0037, 0.5083, 0.5867], ["Ga", 0.1617, 0.8289, 0.5852], ["Ga", 0.9969, 0.998, 0.58], ["Ga", 0.1624, 0.3329, 0.5811], ["Ga", 0.3372, 0.6635, 0.5826], ["Ga", 0.3292, 0.1669, 0.5836], ["Ga", 0.4938, 0.4937, 0.5833], ["Ga", 0.6608, 0.8301, 0.5844], ["Ga", 0.4969, 0.9958, 0.5834], ["Ga", 0.664, 0.3338, 0.5841], ["Ga", 0.8357, 0.6662, 0.5873], ["Ga", 0.8336, 0.1659, 0.5818], ["N", 0.1725, 0.668, 0.5709], ["N", 0.3328, 0.0017, 0.5708], ["N", 0.1637, 0.1662, 0.5693], ["N", 0.3305, 0.4951, 0.5688], ["N", 0.4982, 0.8314, 0.5692], ["N", 0.4961, 0.3304, 0.5703], ["N", 0.6619, 0.6627, 0.5718], ["N", 0.8285, 0.997, 0.5702], ["N", 0.6665, 0.1668, 0.5714], ["N", 0.8329, 0.4995, 0.5716], ["N", 0.9978, 0.8321, 0.5704], ["N", 0.9962, 0.3314, 0.5695], ["Ga", 0.1675, 0.6668, 0.5303], ["Ga", 0.3331, 0.0001, 0.5302], ["Ga", 0.1671, 0.1672, 0.529], ["Ga", 0.3335, 0.5, 0.529], ["Ga", 0.4997, 0.8329, 0.5294], ["Ga", 0.4995, 0.3331, 0.5297], ["Ga", 0.6664, 0.6662, 0.5307], ["Ga", 0.8318, 0.9992, 0.5293], ["Ga", 0.6664, 0.167, 0.53], ["Ga", 0.834, 0.5006, 0.5308], ["Ga", 0.9995, 0.8317, 0.5299], ["Ga", 0.9994, 0.3338, 0.5294], ["N", 0.0, 0.5, 0.5164], ["N", 0.1667, 0.8333, 0.5164], ["N", 0.0, 0.0, 0.5164], ["N", 0.1667, 0.3333, 0.5164], ["N", 0.3333, 0.6667, 0.5164], ["N", 0.3333, 0.1667, 0.5164], ["N", 0.5, 0.5, 0.5164], ["N", 0.6667, 0.8333, 0.5164], ["N", 0.5, 0.0, 0.5164], ["N", 0.6667, 0.3333, 0.5164], ["N", 0.8333, 0.6667, 0.5164], ["N", 0.8333, 0.1667, 0.5164], ["Ga", 0.0, 0.5, 0.4757], ["Ga", 0.1667, 0.8333, 0.4757], ["Ga", 0.0, 0.0, 0.4757], ["Ga", 0.1667, 0.3333, 0.4757], ["Ga", 0.3333, 0.6667, 0.4757], ["Ga", 0.3333, 0.1667, 0.4757], ["Ga", 0.5, 0.5, 0.4757], ["Ga", 0.6667, 0.8333, 0.4757], ["Ga", 0.5, 0.0, 0.4757], ["Ga", 0.6667, 0.3333, 0.4757], ["Ga", 0.8333, 0.6667, 0.4757], ["Ga", 0.8333, 0.1667, 0.4757], ["N", 0.1667, 0.6667, 0.4624], ["N", 0.3333, 1.0, 0.4624], ["N", 0.1667, 0.1667, 0.4624], ["N", 0.3333, 0.5, 0.4624], ["N", 0.5, 0.8333, 0.4624], ["N", 0.5, 0.3333, 0.4624], ["N", 0.6667, 0.6667, 0.4624], ["N", 0.8333, 1.0, 0.4624], ["N", 0.6667, 0.1667, 0.4624], ["N", 0.8333, 0.5, 0.4624], ["N", 0.0, 0.8333, 0.4624], ["N", 1.0, 0.3333, 0.4624], ["Ga", 0.1667, 0.6667, 0.4217], ["Ga", 0.3333, 1.0, 0.4217], ["Ga", 0.1667, 0.1667, 0.4217], ["Ga", 0.3333, 0.5, 0.4217], ["Ga", 0.5, 0.8333, 0.4217], ["Ga", 0.5, 0.3333, 0.4217], ["Ga", 0.6667, 0.6667, 0.4217], ["Ga", 0.8333, 1.0, 0.4217], ["Ga", 0.6667, 0.1667, 0.4217], ["Ga", 0.8333, 0.5, 0.4217], ["Ga", 0.0, 0.8333, 0.4217], ["Ga", 1.0, 0.3333, 0.4217], ["N", 0.0, 0.5, 0.4084], ["N", 0.1667, 0.8333, 0.4084], ["N", 0.0, 0.0, 0.4084], ["N", 0.1667, 0.3333, 0.4084], ["N", 0.3333, 0.6667, 0.4084], ["N", 0.3333, 0.1667, 0.4084], ["N", 0.5, 0.5, 0.4084], ["N", 0.6667, 0.8333, 0.4084], ["N", 0.5, 0.0, 0.4084], ["N", 0.6667, 0.3333, 0.4084], ["N", 0.8333, 0.6667, 0.4084], ["N", 0.8333, 0.1667, 0.4084], ["Ga", 0.0, 0.5, 0.3676], ["Ga", 0.1667, 0.8333, 0.3676], ["Ga", 0.0, 0.0, 0.3676], ["Ga", 0.1667, 0.3333, 0.3676], ["Ga", 0.3333, 0.6667, 0.3676], ["Ga", 0.3333, 0.1667, 0.3676], ["Ga", 0.5, 0.5, 0.3676], ["Ga", 0.6667, 0.8333, 0.3676], ["Ga", 0.5, 0.0, 0.3676], ["Ga", 0.6667, 0.3333, 0.3676], ["Ga", 0.8333, 0.6667, 0.3676], ["Ga", 0.8333, 0.1667, 0.3676], ["N", 0.1667, 0.6667, 0.3543], ["N", 0.3333, 1.0, 0.3543], ["N", 0.1667, 0.1667, 0.3543], ["N", 0.3333, 0.5, 0.3543], ["N", 0.5, 0.8333, 0.3543], ["N", 0.5, 0.3333, 0.3543], ["N", 0.6667, 0.6667, 0.3543], ["N", 0.8333, 1.0, 0.3543], ["N", 0.6667, 0.1667, 0.3543], ["N", 0.8333, 0.5, 0.3543], ["N", 0.0, 0.8333, 0.3543], ["N", 1.0, 0.3333, 0.3543], ["H", 0.3333, 1.0, 0.3331], ["H", 0.1667, 0.1667, 0.3331], ["H", 0.3333, 0.5, 0.3331], ["H", 0.5, 0.8333, 0.3331], ["H", 0.6667, 0.6667, 0.3331], ["H", 0.6667, 0.1667, 0.3331], ["H", 0.8333, 0.5, 0.3331], ["H", 0.0, 0.8333, 0.3331], ["H", 1.0, 0.3333, 0.3331], ["Ga", 0.0052, 0.4997, 0.0009], ["Ga", 0.1698, 0.8301, 0.9998], ["Ga", 0.995, 0.9931, 0.9991], ["Ga", 0.1704, 0.336, 0.0037], ["Ga", 0.332, 0.6699, 0.0008], ["Ga", 0.3372, 0.1663, 0.0009], ["Ga", 0.4933, 0.4998, 0.9999], ["Ga", 0.6662, 0.8409, 0.0012], ["Ga", 0.5022, 0.0027, 0.9968], ["Ga", 0.6719, 0.3456, 0.9984], ["Ga", 0.8358, 0.6693, 0.0021], ["Ga", 0.8431, 0.1704, 0.9985], ["N", 0.1656, 0.6654, 0.0148], ["N", 0.3364, 0.9992, 0.0131], ["N", 0.1658, 0.163, 0.0119], ["N", 0.3336, 0.5052, 0.0151], ["N", 0.4986, 0.8387, 0.0137], ["N", 0.5026, 0.3375, 0.0131], ["N", 0.665, 0.6688, 0.0121], ["N", 0.8369, 0.0038, 0.0139], ["N", 0.6714, 0.1728, 0.0096], ["N", 0.8392, 0.5043, 0.0136], ["N", 0.0047, 0.8332, 0.0136], ["N", 0.0028, 0.3339, 0.0156], ["Ga", 0.1663, 0.6663, 0.0544], ["Ga", 0.3341, 0.999, 0.0536], ["Ga", 0.166, 0.1652, 0.0537], ["Ga", 0.3337, 0.5016, 0.0549], ["Ga", 0.4992, 0.8346, 0.0539], ["Ga", 0.5008, 0.3342, 0.0538], ["Ga", 0.6657, 0.667, 0.0537], ["Ga", 0.8344, 0.0014, 0.054], ["Ga", 0.6672, 0.1671, 0.0524], ["Ga", 0.8345, 0.5002, 0.0541], ["Ga", 0.0016, 0.8337, 0.0541], ["Ga", 0.9997, 0.3334, 0.055], ["N", 0.0, 0.5, 0.0674], ["N", 0.1667, 0.8333, 0.0674], ["N", 0.0, 0.0, 0.0674], ["N", 0.1667, 0.3333, 0.0674], ["N", 0.3333, 0.6667, 0.0674], ["N", 0.3333, 0.1667, 0.0674], ["N", 0.5, 0.5, 0.0674], ["N", 0.6667, 0.8333, 0.0674], ["N", 0.5, 0.0, 0.0674], ["N", 0.6667, 0.3333, 0.0674], ["N", 0.8333, 0.6667, 0.0674], ["N", 0.8333, 0.1667, 0.0674], ["Ga", 0.0, 0.5, 0.1081], ["Ga", 0.1667, 0.8333, 0.1081], ["Ga", 0.0, 0.0, 0.1081], ["Ga", 0.1667, 0.3333, 0.1081], ["Ga", 0.3333, 0.6667, 0.1081], ["Ga", 0.3333, 0.1667, 0.1081], ["Ga", 0.5, 0.5, 0.1081], ["Ga", 0.6667, 0.8333, 0.1081], ["Ga", 0.5, 0.0, 0.1081], ["Ga", 0.6667, 0.3333, 0.1081], ["Ga", 0.8333, 0.6667, 0.1081], ["Ga", 0.8333, 0.1667, 0.1081], ["N", 0.1667, 0.6667, 0.1214], ["N", 0.3333, 1.0, 0.1214], ["N", 0.1667, 0.1667, 0.1214], ["N", 0.3333, 0.5, 0.1214], ["N", 0.5, 0.8333, 0.1214], ["N", 0.5, 0.3333, 0.1214], ["N", 0.6667, 0.6667, 0.1214], ["N", 0.8333, 1.0, 0.1214], ["N", 0.6667, 0.1667, 0.1214], ["N", 0.8333, 0.5, 0.1214], ["N", 0.0, 0.8333, 0.1214], ["N", 1.0, 0.3333, 0.1214], ["Ga", 0.1667, 0.6667, 0.1621], ["Ga", 0.3333, 1.0, 0.1621], ["Ga", 0.1667, 0.1667, 0.1621], ["Ga", 0.3333, 0.5, 0.1621], ["Ga", 0.5, 0.8333, 0.1621], ["Ga", 0.5, 0.3333, 0.1621], ["Ga", 0.6667, 0.6667, 0.1621], ["Ga", 0.8333, 1.0, 0.1621], ["Ga", 0.6667, 0.1667, 0.1621], ["Ga", 0.8333, 0.5, 0.1621], ["Ga", 0.0, 0.8333, 0.1621], ["Ga", 1.0, 0.3333, 0.1621], ["N", 0.0, 0.5, 0.1754], ["N", 0.1667, 0.8333, 0.1754], ["N", 0.0, 0.0, 0.1754], ["N", 0.1667, 0.3333, 0.1754], ["N", 0.3333, 0.6667, 0.1754], ["N", 0.3333, 0.1667, 0.1754], ["N", 0.5, 0.5, 0.1754], ["N", 0.6667, 0.8333, 0.1754], ["N", 0.5, 0.0, 0.1754], ["N", 0.6667, 0.3333, 0.1754], ["N", 0.8333, 0.6667, 0.1754], ["N", 0.8333, 0.1667, 0.1754], ["Ga", 0.0, 0.5, 0.2162], ["Ga", 0.1667, 0.8333, 0.2162], ["Ga", 0.0, 0.0, 0.2162], ["Ga", 0.1667, 0.3333, 0.2162], ["Ga", 0.3333, 0.6667, 0.2162], ["Ga", 0.3333, 0.1667, 0.2162], ["Ga", 0.5, 0.5, 0.2162], ["Ga", 0.6667, 0.8333, 0.2162], ["Ga", 0.5, 0.0, 0.2162], ["Ga", 0.6667, 0.3333, 0.2162], ["Ga", 0.8333, 0.6667, 0.2162], ["Ga", 0.8333, 0.1667, 0.2162], ["N", 0.1667, 0.6667, 0.2295], ["N", 0.3333, 1.0, 0.2295], ["N", 0.1667, 0.1667, 0.2295], ["N", 0.3333, 0.5, 0.2295], ["N", 0.5, 0.8333, 0.2295], ["N", 0.5, 0.3333, 0.2295], ["N", 0.6667, 0.6667, 0.2295], ["N", 0.8333, 1.0, 0.2295], ["N", 0.6667, 0.1667, 0.2295], ["N", 0.8333, 0.5, 0.2295], ["N", 0.0, 0.8333, 0.2295], ["N", 1.0, 0.3333, 0.2295], ["H", 0.3333, 1.0, 0.2507], ["H", 0.1667, 0.1667, 0.2507], ["H", 0.3333, 0.5, 0.2507], ["H", 0.5, 0.8333, 0.2507], ["H", 0.6667, 0.6667, 0.2507], ["H", 0.6667, 0.1667, 0.2507], ["H", 0.8333, 0.5, 0.2507], ["H", 0.0, 0.8333, 0.2507], ["H", 1.0, 0.3333, 0.2507], ["O", 0.4072, 0.0323, 0.8354], ["B", 0.1549, 0.2078, 0.7185], ["O", 0.5799, 0.9663, 0.8326], ["B", 0.4358, 0.0141, 0.7381], ["O", 0.9512, 0.7974, 0.8323], ["B", 0.592, 0.9769, 0.8041], ["O", 0.2916, 0.2724, 0.7102], ["B", 0.3043, 0.3266, 0.6333], ["O", 0.482, 0.2955, 0.782], ["O", 0.6577, 0.9015, 0.9664], ["O", 0.5521, 0.2651, 0.8486], ["B", 0.504, 0.859, 0.7603], ["B", 0.6714, 0.8703, 0.9399], ["O", 0.5126, 0.9855, 0.6208], ["B", 0.8426, 0.2109, 0.6465], ["B", 0.4151, 0.1061, 0.9486], ["B", 0.2701, 0.7632, 0.9509], ["O", 0.8069, 0.8247, 0.6635], ["O", 0.3265, 0.6922, 0.9632], ["B", 0.6007, 0.4, 0.7702], ["O", 0.2782, 0.0737, 0.7789], ["O", 0.7848, 0.6945, 0.6224], ["B", 0.583, 0.9315, 0.6335], ["O", 0.6743, 0.5331, 0.6992], ["B", 0.1228, 0.5626, 0.6725], ["B", 0.0728, 0.6344, 0.759], ["O", 0.1494, 0.5895, 0.7004], ["B", 0.0252, 0.6914, 0.6401], ["B", 0.044, 0.6104, 0.8098], ["O", 0.9054, 0.5278, 0.8136], ["O", 0.4342, 0.4837, 0.9637], ["O", 0.1218, 0.437, 0.8073], ["B", 0.645, 0.5305, 0.7268], ["O", 0.2787, 0.2236, 0.9082], ["O", 0.6187, 0.7883, 0.7082], ["Ti", 0.6321, 0.7969, 0.6709], ["O", 0.3125, 0.8049, 0.9228], ["O", 0.3632, 0.6418, 0.6201], ["O", 0.098, 0.0419, 0.825], ["O", 0.698, 0.4162, 0.9623], ["B", 0.7841, 0.5342, 0.9489], ["O", 0.1236, 0.3017, 0.8922], ["B", 0.9921, 0.1919, 0.6806], ["O", 0.1294, 0.9393, 0.8653], ["O", 0.0202, 0.4642, 0.9636], ["O", 0.4858, 0.8854, 0.7876], ["O", 0.0134, 0.667, 0.6123], ["Ti", 0.9073, 0.5306, 0.8904], ["B", 0.9872, 0.3843, 0.7582], ["B", 0.4277, 0.584, 0.6339], ["O", 0.7434, 0.427, 0.8734], ["O", 0.8792, 0.1382, 0.6265], ["B", 0.9957, 0.91, 0.815], ["O", 0.8492, 0.5445, 0.9245], ["B", 0.126, 0.426, 0.6336], ["O", 0.0574, 0.6224, 0.659], ["Ti", 0.4746, 0.9513, 0.9141], ["O", 0.1872, 0.8086, 0.9624], ["B", 0.1019, 0.4019, 0.8795], ["O", 0.7109, 0.4887, 0.7867], ["O", 0.0096, 0.44, 0.889], ["O", 0.1284, 0.6192, 0.8323], ["B", 0.4205, 0.1554, 0.8445], ["O", 0.2869, 0.3181, 0.6622], ["O", 0.4897, 0.1112, 0.759], ["O", 0.5652, 0.7806, 0.7565], ["O", 0.0049, 0.0125, 0.6196], ["B", 0.1424, 0.3647, 0.7864], ["O", 0.5171, 0.3294, 0.8939], ["O", 0.1756, 0.454, 0.8553], ["O", 0.8755, 0.2546, 0.7637], ["O", 0.2215, 0.8251, 0.694], ["B", 0.1772, 0.0498, 0.8476], ["O", 0.3086, 0.4437, 0.9219], ["O", 0.3723, 0.042, 0.7167], ["O", 0.2949, 0.1989, 0.622], ["B", 0.6998, 0.3352, 0.6421], ["O", 0.357, 0.1649, 0.9632], ["B", 0.61, 0.7372, 0.7341], ["O", 0.9402, 0.9202, 0.9637], ["Ti", 0.1707, 0.0155, 0.6422], ["O", 0.7423, 0.7983, 0.9339], ["B", 0.238, 0.3233, 0.9067], ["O", 0.7559, 0.2497, 0.6362], ["B", 0.1456, 0.5048, 0.8323], ["B", 0.8561, 0.7682, 0.6447], ["B", 0.7889, 0.4404, 0.7989], ["B", 0.3144, 0.4411, 0.9503], ["O", 0.7467, 0.3005, 0.798], ["B", 0.6034, 0.3414, 0.8723], ["B", 0.1703, 0.713, 0.7113], ["O", 0.0546, 0.2271, 0.7051], ["O", 0.9717, 0.4973, 0.7534], ["B", 0.402, 0.226, 0.9066], ["O", 0.219, 0.9269, 0.6205], ["O", 0.4923, 0.6289, 0.6586], ["O", 0.1115, 0.1206, 0.7408], ["O", 0.9948, 0.7949, 0.6504], ["O", 0.6112, 0.413, 0.7419], ["O", 0.4191, 0.1181, 0.9191], ["O", 0.6027, 0.9422, 0.6622], ["B", 0.6235, 0.4157, 0.6828], ["O", 0.2501, 0.0334, 0.6759], ["O", 0.6116, 0.9098, 0.9194], ["B", 0.3551, 0.3061, 0.6845], ["O", 0.428, 0.4611, 0.6225], ["O", 0.029, 0.4366, 0.6196], ["O", 0.4861, 0.9766, 0.8767], ["O", 0.8228, 0.6694, 0.9615], ["O", 0.3059, 0.1662, 0.8503], ["O", 0.0144, 0.1074, 0.6621], ["O", 0.6461, 0.8622, 0.6216], ["B", 0.4155, 0.1608, 0.7729], ["B", 0.0315, 0.3491, 0.961], ["O", 0.6437, 0.6373, 0.7404], ["O", 0.898, 0.2328, 0.6724], ["B", 0.8409, 0.8043, 0.9519], ["O", 0.4854, 0.3237, 0.6811], ["O", 0.7139, 0.0741, 0.7916], ["O", 0.9679, 0.9174, 0.788], ["O", 0.1618, 0.4747, 0.6604], ["O", 0.4818, 0.0339, 0.9569], ["Ti", 0.1251, 0.0909, 0.7773], ["O", 0.1032, 0.6817, 0.7857], ["O", 0.1426, 0.7277, 0.7384], ["O", 0.1724, 0.2631, 0.791], ["O", 0.1773, 0.34, 0.6218], ["B", 0.0178, 0.811, 0.8576], ["B", 0.9615, 0.0837, 0.6357], ["B", 0.7772, 0.2113, 0.7844], ["O", 0.9793, 0.7007, 0.8745], ["B", 0.4917, 0.9889, 0.8484], ["O", 0.7154, 0.3919, 0.668], ["O", 0.9302, 0.2146, 0.9637], ["O", 0.4558, 0.9019, 0.7382], ["B", 0.2827, 0.966, 0.6961], ["O", 0.1177, 0.3974, 0.7599], ["O", 0.1781, 0.3706, 0.9638], ["O", 0.6407, 0.3633, 0.6207]]}, "definitions": "The barrier for holes is the channel's valence edge less the insulator's, and that for electrons is the insulator's conduction edge less the channel's. By our own rule, the glass's valence edge passes over one filled level for every 20 anions, which in oxides usually puts it 0.2 to 0.7 eV under the highest, and with nitrogen can put it further. Its conduction edge passes over up to as many empty levels that are spread over fewer than ten atoms.", "notes_on_the_results": {"known_limit": "Against 12 measured cases on GaN and SiC, ten of this method's conduction edges were within about 0.8 eV, as often high as low. MgO's was about 3 eV too low, and that of an oxide of Al and Ti 1.5 eV too high. So a change in the barrier for electrons between insulators was no better than predicting none. "}, "run_times": ["r²SCAN and HSE06 on the channel's crystal (4 atoms): 11 s on 16 vCPUs (Intel Xeon).", "melt, quench and vibrations of the glass with PET-MAD, 6 runs (130 atoms): 2,050 to 2,421 s each on 4 vCPUs (Intel Xeon).", "r²SCAN relaxation of the glass in the DFT code, 6 runs (130 atoms): 234 to 874 s each on 16 vCPUs (AMD EPYC).", "levels of the glass in the DFT code, once with HSE06 and twice with dielectric-dependent PBE0, 6 runs (130 atoms): 256 to 439 s each on 16 vCPUs (AMD EPYC).", "melt and quench of the insulator on the channel with PET-MAD, 10 runs (307 atoms): 1,335 to 2,073 s each on 16 vCPUs (AMD EPYC, Intel Xeon).", "r²SCAN relaxation of the stack in the DFT code, 10 runs (397 atoms): 421 to 1,012 s each on 16 vCPUs (AMD EPYC, Intel Xeon)."]}